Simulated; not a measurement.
{"formula": "Y2RhAu3Al4", "space_group": "P-4m2", "property": "plasma frequency and Fermi velocity", "method": {"name": "r²SCAN", "program": "The DFT code and BoltzTraP2 26.3.1", "known_error": "In our tests on 28 metals, its plasma frequencies missed the measured ones by 13% in the median and were mostly too high, most of all in the magnets Fe and FeSn, at 1.7 and 2.6 times the measured."}, "notes": ["BoltzTraP2 interpolated the bands from 1768 irreducible k-points. The sums over the Fermi surface are at 300 K, without spin–orbit coupling. The plasma frequency is Drude's, unscreened. All electrons are taken to have one mean free path λ, which isn't calculated. Correlations that make electrons heavier are left out."], "values": {"plasma_frequency_eV": 4.35, "rms_fermi_velocity_1e5_m_per_s": 4.77, "resistivity_times_mean_free_path_1e-16_ohm_m2": 13.6, "lowest_plasma_frequency_eV": 3.2, "highest_plasma_frequency_eV": 4.82, "resistivity_times_mean_free_path_along_best_axis_1e-16_ohm_m2": 10.8, "resistivity_times_mean_free_path_along_worst_axis_1e-16_ohm_m2": 28.4}, "structure": {"cell": {"a": 4.211, "c": 10.647}, "sites": [["Y", "2g", 0, 0.5, 0.2474], ["Rh", "1a", 0, 0, 0], ["Au", "1b", 0.5, 0.5, 0], ["Au", "2g", 0, 0.5, 0.6394], ["Al", "1c", 0.5, 0.5, 0.5], ["Al", "1d", 0, 0, 0.5], ["Al", "2g", 0, 0.5, 0.8727]], "relaxed_in": "r²SCAN", "starting_structure": "a calculated one from the Alexandria database"}, "ground_state": {"method": "r²SCAN", "program": "dft", "energy_above_hull_meV_per_atom": 65, "magnetic_order": "none"}, "notes_on_the_results": {"notes": ["The plasma frequency is 4.82 eV in the ab plane and 3.20 along c, with a root mean square of 4.35. On their own k-mesh, these sums have 0.60 states per eV and atom at the Fermi level.", "The resistivity times λ is 10.8 × 10⁻¹⁶ Ω m² in the ab plane and 28.4 along c, with a harmonic mean of 13.6."]}, "run_times": {"this_property": ["r²SCAN single point with band energies (10 atoms, 256 k-points, bands at 50 k-points): 24 s on 4 vCPUs (AMD EPYC).", "r²SCAN single point with band energies, 9 runs (10 atoms, 256 k-points): from 12 s (bands at 126 k-points) to 30 s (bands at 884 k-points) on 16 vCPUs (AMD EPYC), summing to 3.3 min.", "BoltzTraP2, band interpolation and Boltzmann transport, 5 runs (10 atoms, 7 bands): from 5 s (50 irreducible k-points) to 26 s (1,768 irreducible k-points) on 4 vCPUs (AMD EPYC), summing to 47 s.", "Together these used 57 vCPU-minutes."]}}